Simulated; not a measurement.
{"material": "amorphous SiO₂/largely crystalline HfO₂ with an oxide layer of 75% Ce and 25% Dy", "family": "dipole layers between amorphous silica and largely crystalline hafnia", "design": {"dopant": "Ce", "codopant": "Dy", "share": 25}, "added_cations_1e14_per_cm2": {"Ce": 5.44, "Dy": 1.81}, "method": "Learned potentials made this structure. NEP89 quenched the two films, and PET-MAD relaxed them, and then, with every mass set to 25 u, melted the middle of the stack at 5000 K, held it at 3200 K for 4.5 ps, cooled it to 1400 K in 9 ps and then to 100 K, and relaxed it. r²SCAN in our DFT code at 500 eV (PAW, Γ point, dipole correction) then relaxed it for up to 12 steps, towards 0.12 eV/Å. Atoms tagged 0 stayed where the potentials put them, and those tagged 2 moved as one body. The undoped stacks' and crystalline oxides' values were calculated beforehand in our DFT code, with the same PAW files. A threshold shift is the vacuum step of a blank, which is the same stack with a layer of HfO₂, less this stack's. The learned potential is poor for open 4f shells, so it melted Y in place of Dy, and only the DFT relaxation tells the two apart. There Dy is trivalent, with its 4f electrons held in the core, so their levels are left out of the gap.", "check_against_measurements": "This method missed its check: for six elements, differences between mean shifts were 0.32 V off, where 0.25 was allowed and predicting no change gives 0.44. That supports a large change's direction, and not its size. The other quantities are unchecked. No measured shift was compared for Ce. Measured with Dy alone, in other stacks: about −0.25 V from a 1 nm cap, of which an unknown share reached the interface (Van Elshocht et al., Journal of Vacuum Science and Technology B 27, 209, 2009).", "limits": "There is no silicon channel, gate metal or fixed charge, and the layer was put at the interface by hand. The potentials have no explicit long-range electrostatics. PET-MAD's energies favour large dipoles more than r²SCAN's do, so it probably exaggerates differences between layers. The slab's free faces can set its gap. The melt's height is fixed by an assumed volume for each oxide, which the added thickness mostly repeats.", "note": "This is one small glass. Its step scatters from glass to glass by 0.6 to 1.2 V, depending on the layer, so only the mean of many is a prediction. A state's shares are as our DFT code divides it among the atoms, and another division would give other shares.", "caution": "Some of these results are doubtful; see the notes after them.", "zero_of_the_shifts": "The blank only adds HfO₂ to HfO₂, which should shift nothing, yet its vacuum step lies 0.26 ± 0.05 V from that of the stack with no layer, for an unknown cause. So the zero of these shifts is unsure by about that much, and those from the blank were mostly more negative than the measured ones.", "threshold_shift_of_all_cells_V": {"mean": -0.391, "standard_error": 0.057, "cells": 126, "mean_from_the_stack_with_no_layer": -0.13}, "r2SCAN": {"vacuum_step_hafnia_less_silica_eV": -2.141, "slab_gap_eV": 0.848, "highest_filled_state_shares": {"O": 0.91, "Si": 0.04, "Hf": 0.0, "Ce": 0.04, "Dy": 0.0}, "lowest_empty_state_shares": {"O": 0.05, "Si": 0.0, "Hf": 0.0, "Ce": 0.94, "Dy": 0.0}, "threshold_shift_V": 0.718, "largest_force_left_eV_per_angstrom": 0.1, "dopants": {"Ce": {"effective_coordination_number": 5.17, "oxygen_bond_angstrom": 2.26, "share_of_its_oxygens_on_Si": 0.3, "share_of_its_oxygens_on_Hf": 0.73}, "Dy": {"effective_coordination_number": 5.47, "oxygen_bond_angstrom": 2.25, "share_of_its_oxygens_on_Si": 0.55, "share_of_its_oxygens_on_Hf": 0.64}}, "Si_O_Si_bridges": 42, "oxygens_on_one_Si": 12, "O_O_bonds": 0}, "structure_from_the_learned_potentials": {"cell_angstrom": [10.5, 10.5, 30.0], "elements": "O O Si O O O O O O Si Si O Si Si Si O O O Si O O O Si O O O Si Si O O Si O O O Si O Si O O Si O O O O O Si O Si O Si Si O O Si Si Si O O O O O Si O O O O Si Si O O O O Hf Hf O Hf O O Hf O Hf O O Hf Hf O Hf O Hf O O O O O O Hf O O O O O Hf O Hf O O Hf Hf O O Hf O O O O O O O O O Hf O O O O Hf O O Hf Hf Hf O O Hf O Hf Hf O O O O O Hf O Ce Ce O O O O Dy O O O Dy Ce O O O O O Ce Ce O O O Ce", "tags": "10000100011111010100010000011110100100011101110110011100100100010010101011121212111122212122221111112211112121212221212212112212111122222222112211111111111111111111111", "positions_angstrom": [[5.302, 4.452, 10.364], [2.27, 1.735, 8.612], [4.449, 5.534, 6.414], [8.019, 7.15, 5.422], [8.524, 3.012, 6.646], [0.363, 4.539, 10.76], [5.318, 6.712, 5.674], [0.569, 9.319, 8.862], [6.514, 10.289, 7.912], [2.856, 0.767, 9.766], [0.296, 5.534, 14.06], [6.301, 8.254, 10.108], [9.068, 0.276, 13.611], [1.476, 0.433, 12.423], [6.81, 8.898, 8.73], [3.842, 9.542, 14.653], [5.598, 1.404, 6.049], [8.383, 9.074, 9.377], [6.651, 0.181, 6.314], [6.735, 7.722, 7.62], [9.37, 0.597, 8.065], [3.437, 7.352, 13.11], [8.494, 4.187, 7.759], [1.124, 5.967, 8.537], [9.398, 8.479, 7.113], [2.342, 7.92, 7.391], [1.857, 1.486, 7.024], [9.383, 3.984, 10.366], [1.669, 0.685, 10.863], [1.961, 9.436, 12.815], [7.464, 2.249, 12.068], [7.057, 4.287, 8.459], [4.828, 4.93, 17.688], [2.818, 5.676, 6.32], [5.484, 4.293, 8.804], [2.235, 1.488, 13.395], [4.62, 2.615, 6.547], [8.17, 0.663, 5.877], [8.886, 5.684, 7.343], [2.93, 5.947, 12.457], [1.777, 5.259, 13.409], [4.553, 9.616, 12.076], [1.88, 10.378, 6.792], [4.206, 4.953, 12.558], [8.77, 2.721, 11.2], [0.872, 6.005, 10.173], [4.791, 5.529, 8.01], [5.084, 0.656, 11.773], [6.682, 8.279, 17.174], [1.972, 9.331, 8.026], [1.638, 6.504, 7.071], [6.618, 1.053, 11.317], [10.064, 4.167, 14.554], [5.699, 4.819, 11.895], [9.27, 1.555, 6.742], [6.573, 7.714, 6.0], [10.228, 7.114, 10.492], [0.367, 1.914, 6.465], [4.869, 4.063, 5.815], [9.786, 6.495, 13.246], [4.868, 2.918, 8.148], [9.285, 6.987, 6.46], [3.149, 9.836, 9.018], [6.565, 3.543, 12.443], [9.59, 3.572, 8.787], [6.321, 9.27, 5.527], [3.507, 8.959, 13.16], [9.541, 9.507, 8.369], [0.608, 6.357, 15.475], [3.066, 2.214, 6.227], [2.29, 6.22, 10.984], [0.346, 6.641, 6.069], [4.376, 8.964, 20.539], [8.534, 5.363, 20.092], [9.99, 0.569, 20.959], [3.095, 0.726, 23.041], [6.71, 5.667, 20.999], [8.345, 9.818, 22.562], [1.243, 10.398, 20.21], [6.594, 7.413, 24.575], [9.91, 0.323, 17.203], [4.494, 3.018, 15.544], [10.497, 8.744, 19.711], [1.718, 3.925, 20.577], [10.095, 5.974, 23.052], [3.091, 4.6, 24.526], [8.348, 3.309, 24.149], [4.908, 1.397, 13.177], [4.846, 8.561, 24.146], [6.505, 6.199, 12.156], [1.346, 7.09, 22.76], [4.844, 1.845, 22.755], [4.845, 7.092, 22.757], [3.093, 9.85, 24.509], [1.126, 0.271, 18.204], [6.357, 6.136, 16.821], [1.284, 2.132, 19.815], [10.382, 5.748, 20.905], [2.165, 7.14, 17.953], [9.74, 8.855, 16.854], [10.093, 7.412, 24.575], [3.095, 5.973, 23.052], [4.615, 7.025, 16.138], [1.15, 7.087, 19.678], [3.58, 3.292, 20.672], [8.609, 9.268, 13.349], [6.594, 5.976, 23.049], [1.83, 2.372, 17.789], [10.099, 2.16, 24.569], [3.773, 2.04, 18.273], [8.345, 8.564, 24.147], [2.761, 5.851, 20.808], [8.35, 4.568, 22.569], [1.349, 1.844, 22.75], [1.34, 9.816, 22.562], [6.482, 0.666, 20.905], [6.597, 9.856, 24.518], [8.4, 0.136, 18.433], [4.85, 9.817, 22.563], [10.1, 4.602, 24.526], [8.21, 10.251, 20.409], [3.095, 2.156, 24.575], [7.758, 8.421, 19.996], [5.259, 0.572, 16.283], [4.841, 4.566, 22.57], [4.844, 3.309, 24.15], [1.688, 4.458, 18.644], [6.596, 4.603, 24.52], [3.877, 1.222, 14.843], [4.689, 1.678, 20.065], [8.484, 7.966, 18.187], [2.452, 8.616, 20.312], [8.344, 7.093, 22.758], [10.097, 0.725, 23.042], [6.595, 2.162, 24.571], [1.345, 8.56, 24.147], [6.595, 0.727, 23.044], [3.098, 7.41, 24.578], [10.094, 9.854, 24.517], [8.346, 1.844, 22.756], [2.175, 1.28, 16.024], [8.934, 3.875, 18.964], [1.348, 3.308, 24.148], [1.345, 4.564, 22.567], [2.706, 5.661, 16.632], [4.898, 5.21, 19.978], [9.802, 6.42, 18.58], [9.68, 0.457, 15.137], [10.408, 0.711, 12.76], [4.188, 1.225, 10.535], [0.671, 2.314, 14.768], [4.795, 10.154, 19.048], [8.301, 6.587, 16.15], [7.233, 4.25, 16.463], [9.475, 7.912, 14.9], [4.738, 9.099, 16.942], [10.281, 2.365, 16.954], [7.311, 6.122, 18.57], [3.178, 0.482, 20.946], [4.846, 7.365, 19.551], [5.954, 3.073, 19.359], [9.398, 4.614, 16.972], [5.711, 2.767, 17.137], [8.044, 1.515, 13.413], [1.83, 3.832, 16.184], [8.357, 5.226, 10.547], [8.155, 7.219, 11.211]]}, "structure_after_r2SCAN": {"cell_angstrom": [10.5, 10.5, 30.0], "elements": "O O Si O O O O O O Si Si O Si Si Si O O O Si O O O Si O O O Si Si O O Si O O O Si O Si O O Si O O O O O Si O Si O Si Si O O Si Si Si O O O O O Si O O O O Si Si O O O O Hf Hf O Hf O O Hf O Hf O O Hf Hf O Hf O Hf O O O O O O Hf O O O O O Hf O Hf O O Hf Hf O O Hf O O O O O O O O O Hf O O O O Hf O O Hf Hf Hf O O Hf O Hf Hf O O O O O Hf O Ce Ce O O O O Dy O O O Dy Ce O O O O O Ce Ce O O O Ce", "tags": "10000100011111010100010000011110100100011101110110011100100100010010101011121212111122212122221111112211112121212221212212112212111122222222112211111111111111111111111", "positions_angstrom": [[5.28, 4.466, 10.369], [2.27, 1.735, 8.612], [4.449, 5.534, 6.414], [8.019, 7.15, 5.422], [8.524, 3.012, 6.646], [0.332, 4.586, 10.773], [5.318, 6.712, 5.674], [0.569, 9.319, 8.862], [6.514, 10.289, 7.912], [2.852, 0.77, 9.754], [0.162, 5.676, 14.019], [6.262, 8.301, 10.107], [8.954, 0.328, 13.541], [1.365, 0.508, 12.375], [6.81, 8.898, 8.73], [3.684, 9.711, 14.659], [5.598, 1.404, 6.049], [8.376, 9.073, 9.371], [6.651, 0.181, 6.314], [6.735, 7.722, 7.62], [9.37, 0.597, 8.065], [3.376, 7.456, 13.143], [8.494, 4.187, 7.759], [1.124, 5.967, 8.537], [9.398, 8.479, 7.113], [2.342, 7.92, 7.391], [1.857, 1.486, 7.024], [9.356, 4.031, 10.352], [1.646, 0.729, 10.833], [1.89, 9.535, 12.803], [7.412, 2.35, 12.086], [7.057, 4.287, 8.459], [4.57, 5.115, 17.622], [2.818, 5.676, 6.32], [5.484, 4.293, 8.804], [2.028, 1.622, 13.358], [4.62, 2.615, 6.547], [8.17, 0.663, 5.877], [8.886, 5.684, 7.343], [2.866, 6.054, 12.471], [1.686, 5.431, 13.453], [4.524, 9.69, 12.132], [1.88, 10.378, 6.792], [4.123, 5.035, 12.559], [8.716, 2.795, 11.21], [0.844, 6.049, 10.162], [4.791, 5.529, 8.01], [5.032, 0.731, 11.795], [6.452, 8.476, 17.065], [1.972, 9.331, 8.026], [1.638, 6.504, 7.071], [6.581, 1.109, 11.399], [9.887, 4.317, 14.463], [5.629, 4.881, 11.9], [9.27, 1.555, 6.742], [6.573, 7.714, 6.0], [10.208, 7.154, 10.462], [0.367, 1.914, 6.465], [4.869, 4.063, 5.815], [9.694, 6.664, 13.198], [4.868, 2.918, 8.148], [9.285, 6.987, 6.46], [3.149, 9.836, 9.018], [6.485, 3.608, 12.485], [9.59, 3.572, 8.787], [6.321, 9.27, 5.527], [3.424, 9.065, 13.168], [9.541, 9.507, 8.369], [0.392, 6.472, 15.468], [3.066, 2.214, 6.227], [2.243, 6.303, 10.998], [0.346, 6.641, 6.069], [4.094, 9.144, 20.487], [8.236, 5.572, 19.995], [9.689, 0.712, 20.91], [2.795, 0.85, 22.991], [6.414, 5.798, 20.93], [8.045, 9.942, 22.512], [0.955, 10.547, 20.181], [6.294, 7.537, 24.525], [9.708, 0.392, 17.144], [4.199, 3.241, 15.482], [10.229, 8.899, 19.694], [1.402, 4.06, 20.522], [9.794, 6.098, 23.002], [2.791, 4.723, 24.476], [8.048, 3.433, 24.098], [4.746, 1.524, 13.156], [4.546, 8.684, 24.096], [6.452, 6.234, 12.194], [1.046, 7.214, 22.71], [4.543, 1.968, 22.705], [4.545, 7.216, 22.707], [2.793, 9.974, 24.459], [0.896, 0.403, 18.158], [6.111, 6.342, 16.729], [0.989, 2.267, 19.768], [10.096, 5.867, 20.839], [1.856, 7.24, 17.917], [9.604, 8.926, 16.831], [9.793, 7.536, 24.525], [2.795, 6.097, 23.002], [4.331, 7.236, 16.146], [0.866, 7.239, 19.647], [3.276, 3.449, 20.622], [8.399, 9.359, 13.291], [6.294, 6.1, 22.999], [1.554, 2.508, 17.733], [9.799, 2.283, 24.519], [3.498, 2.228, 18.227], [8.045, 8.687, 24.097], [2.457, 5.998, 20.756], [8.05, 4.692, 22.519], [1.049, 1.967, 22.7], [1.04, 9.939, 22.512], [6.181, 0.748, 20.837], [6.297, 9.979, 24.468], [8.192, 0.067, 18.37], [4.55, 9.94, 22.513], [9.8, 4.726, 24.476], [7.936, 10.332, 20.386], [2.795, 2.28, 24.525], [7.548, 8.481, 19.998], [5.03, 0.815, 16.256], [4.54, 4.69, 22.52], [4.544, 3.433, 24.1], [1.44, 4.575, 18.587], [6.295, 4.726, 24.47], [3.654, 1.437, 14.781], [4.396, 1.845, 20.017], [8.227, 8.175, 18.131], [2.182, 8.769, 20.248], [8.043, 7.216, 22.708], [9.797, 0.848, 22.992], [6.295, 2.286, 24.521], [1.045, 8.683, 24.096], [6.295, 0.851, 22.993], [2.797, 7.534, 24.528], [9.794, 9.977, 24.467], [8.046, 1.967, 22.705], [1.95, 1.428, 15.976], [8.629, 4.08, 18.839], [1.048, 3.432, 24.098], [1.045, 4.688, 22.517], [2.449, 5.785, 16.589], [4.579, 5.379, 19.94], [9.517, 6.589, 18.519], [9.598, 0.431, 15.064], [10.274, 0.695, 12.647], [4.179, 1.244, 10.517], [0.417, 2.412, 14.71], [4.486, 10.32, 18.969], [8.067, 6.752, 16.06], [6.986, 4.445, 16.378], [9.291, 8.061, 14.86], [4.499, 9.33, 16.868], [9.978, 2.451, 16.872], [7.017, 6.327, 18.478], [2.897, 0.633, 20.895], [4.564, 7.532, 19.524], [5.67, 3.24, 19.329], [9.145, 4.782, 16.87], [5.422, 3.001, 17.102], [8.025, 1.657, 13.45], [1.497, 3.954, 16.148], [8.328, 5.268, 10.508], [8.101, 7.258, 11.177]]}, "notes_on_the_results": {"known_limit": "Where our DFT code holds a lanthanide's 4f shell in the core, it uses pslibrary's PAW files with an added f projector. That projector was set by agreement with VASP, so a repeat in VASP isn't wholly independent. "}, "run_times": ["melt and quench of 2 cells with the learned potential PET-MAD, 64 runs (167 atoms): 2,269 to 6,037 s each on 4 vCPUs (AMD EPYC, Intel Xeon).", "r²SCAN relaxation in our DFT code, 127 runs (167 atoms): 453 to 4,989 s each on 16 vCPUs (AMD EPYC, Intel Xeon).", "HSE06 single point in our DFT code, 4 runs (167 atoms): 740 to 1,771 s each on 16 vCPUs (Intel Xeon).", "r²SCAN relaxation in our DFT code, with no result as it passed its time limit: 21,604 s on 16 vCPUs (Intel Xeon)."]}